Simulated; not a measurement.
{"formula": "RbNa2MnCl6", "space_group": "P1", "property": "refractive index and optical absorption", "method": {"name": "r²SCAN+U+rVV10 by independent particles, moved to HSE06's gap, without excitons, local fields, phonons or spin–orbit coupling", "program": "dft", "known_error": "We have no test on magnets, and in our tests on 54 other crystals with direct gaps over 1.2 eV, it missed the refractive index measured below the gap by 3% on average."}, "notes": ["The onsets share the error of HSE06's gap. In our tests on 44 magnetic insulators of 3d metals, HSE06 missed the measured gap, mostly an edge of absorption, by 0.7 eV on average, and was usually too wide.", "Coordinates of k are in the reciprocal axes of the conventional cell.", "The remaining notes are on the crystal's structure and ground state.", "In our tests on five chlorides and bromides, the gap in r²SCAN with a U was up to 1.5 eV too narrow.", "r²SCAN+U+rVV10 can choose the wrong magnetic order, or give one to a crystal that really has none."], "caution": "Some of these results are doubtful; see the notes after them.", "values": {"refractive_index_at_long_wavelengths": 1.75, "electronic_permittivity": 3.07, "refractive_index_at_589_nm": 1.81, "refractive_index_at_589_nm_by_polarisation": {"at 55° from b": 1.61, "at 26° from a": 1.89, "at 48° from c": 1.9}, "birefringence_at_long_wavelengths": 0.154, "birefringence_at_589_nm": 0.288, "abbe_number": null, "onset_of_direct_absorption_at_1_per_μm_eV": 1.79, "onset_above_band_gap_eV": 0.07, "onset_of_direct_absorption_at_10_per_μm_eV": 2.69, "direct_absorption_at_589_nm_per_μm": 0, "efficiency_of_an_ideal_solar_cell_0.5_μm_thick_by_direct_absorption_percent": 17.0}, "structure": {"cell": {"a": 6.731, "b": 6.911, "c": 7.352, "alpha": 89.7, "beta": 62.16, "gamma": 63.04}, "sites": [["Rb", "1a", 0, 0, 0], ["Na", "1a", 0.5697, 0.7231, 0.176], ["Na", "1a", 0.6117, 0.178, 0.5994], ["Mn", "1a", 0.9472, 0.5211, 0.5965], ["Cl", "1a", 0.1039, 0.5318, 0.8198], ["Cl", "1a", 0.1043, 0.7302, 0.3836], ["Cl", "1a", 0.3954, 0.1392, 0.3822], ["Cl", "1a", 0.5517, 0.9109, 0.8511], ["Cl", "1a", 0.7112, 0.3793, 0.8365], ["Cl", "1a", 0.8086, 0.4523, 0.378]], "relaxed_in": "r²SCAN+U+rVV10 (U = 1.7 eV on Mn)", "starting_structure": "a calculated one from the Alexandria database"}, "ground_state": {"method": "r²SCAN+U+rVV10", "program": "dft", "energy_above_hull_meV_per_atom": 87, "magnetic_order": "ferromagnetic", "kind_of_order_is_decided_in_this_method": false}, "notes_on_the_results": {"notes": ["Every transition is moved up by 1.08 eV, which makes the least direct gap 1.79 eV, as in HSE06. The band gap in HSE06 is 1.72 eV, and without phonons nothing is absorbed between the two.", "The transition across r²SCAN+U+rVV10's least direct gap, at the zone-boundary point k = (0.5, 0.5, 0.5), is weak: its Kane energy 2|p|²/m is 0.01 eV, as a mean over polarisations. The first transition at that point whose mean Kane energy is 1 eV or more lies 2.78 eV higher.", "The polarisations' onsets lie close together: their spread, from where one reaches 1 per μm to where all do, is 0.06 eV.", "Up to 9 eV, the mean ε₂, smoothed by 0.1 eV, has 5 peaks, of which the lowest in energy and the most prominent are 1.0 at 2.8 eV, 1.1 at 3.2 eV, 3.1 at 4.7 eV and 1.7 at 6.2 eV.", "The mean index rises by 0.2088 from 656 to 486 nm, for an Abbe number of 3.9, which doesn't count, since the crystal absorbs at or near those wavelengths.", "Sunlight (AM1.5G) offers 22.0 mA/cm² above the band gap of 1.72 eV, of which a film 500 nm thick on a mirror, with no reflection at its front, absorbs 13.1 by direct transitions. With only the radiative loss of a perfect absorber with that gap, a film's efficiency would be 17.0%. That is as uncertain as the absorption near the edge.", "The shift exceeds the gap that it corrects, so the strength of the absorption near the edge is uncertain. Where that absorption is strong, the index is uncertain too, even at long wavelengths. In a magnet one shift for all transitions is crude, and those within an ion's own shell, which colour many such crystals, are missing.", "The remaining notes are on the crystal's structure and ground state.", "The magnetic order is undecided, since the lowest states are too close to rank with confidence.", "The gap depends on the order: in r²SCAN+U+rVV10 and on the same k-points, another state, with opposed spins and no net moment, has a gap that is 0.09 eV wider."]}, "run_times": {"this_property": ["HSE06 single point with band energies (10 atoms, 3×3×3 k-mesh, bands at 7 k-points, spin-polarised): 74 s on 16 vCPUs (Intel Xeon).", "r²SCAN+U+rVV10 single point with independent-particle optics (10 atoms, 144 k-points, 72-point k-mesh for the optics, 97 bands, k·p interpolation between the k-points, spin-polarised): 40 s on 16 vCPUs (AMD EPYC).", "r²SCAN+U+rVV10 single point with independent-particle optics (10 atoms, 144 k-points, 1 k-point for the optics, 21 empty bands, spin-polarised): 1.8 min on 16 vCPUs (Intel Xeon).", "Together these used 58 vCPU-minutes."]}}